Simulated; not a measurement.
{"formula": "Ti2IBr3", "space_group": "Pmn2_1", "property": "refractive index and optical absorption", "method": {"name": "r²SCAN+U+rVV10 by independent particles, moved to HSE06's gap, without excitons, local fields, phonons or spin–orbit coupling", "program": "dft", "known_error": "We have no test on magnets, and in our tests on 54 other crystals with direct gaps over 1.2 eV, it missed the refractive index measured below the gap by 3% on average."}, "notes": ["In a magnet one shift for all transitions is crude, and those within an ion's own shell, which colour many such crystals, are missing. Local fields would lower the index and the absorption most for light polarised perpendicular to its layers. In our tests on four layered semiconductors, that index less the one within the layers was 0.2 to 0.6 too high, so a large birefringence may be half the real one, and a small one many times too small or of the wrong sign. If p, d or f levels of I form a band edge, spin–orbit coupling mixes them, which can brighten a weak or forbidden transition, though not one that parity forbids, and can shrink the spread between polarisations.", "The onsets share the error of HSE06's gap. In our tests on 44 magnetic insulators of 3d metals, HSE06 missed the measured gap, mostly an edge of absorption, by 0.7 eV on average, and was usually too wide.", "Coordinates of k are in the reciprocal axes of the conventional cell.", "The remaining notes are on the crystal's structure and ground state.", "In our tests on five chlorides and bromides, the gap in r²SCAN with a U was up to 1.5 eV too narrow.", "r²SCAN+U+rVV10 can choose the wrong magnetic order, or give one to a crystal that really has none."], "caution": "Some of these results are doubtful; see the notes after them.", "structure": {"cell": {"a": 3.987, "b": 6.848, "c": 12.922}, "sites": [["Ti", "2a", 0, -0.0855, 0], ["Ti", "2a", 0, 0.58, 0.5006], ["I", "2a", 0, 0.2527, 0.864], ["Br", "2a", 0, 0.2481, 0.3848], ["Br", "2a", 0, 0.5803, 0.1153], ["Br", "2a", 0, 0.9165, 0.614]], "relaxed_in": "r²SCAN+U+rVV10 (U = 1.4 eV on Ti)", "starting_structure": "a calculated one from the Open Quantum Materials Database"}, "values": {"refractive_index_at_long_wavelengths": 2.02, "electronic_permittivity": 4.07, "refractive_index_at_589_nm": 2.1, "refractive_index_at_589_nm_by_polarisation": {"along a": 2.17, "along b": 2.11, "along c": 2.01}, "birefringence_at_long_wavelengths": 0.104, "birefringence_at_589_nm": 0.163, "abbe_number": null, "onset_of_direct_absorption_at_1_per_μm_eV": 2.75, "onset_above_band_gap_eV": 0.18, "onset_of_direct_absorption_at_10_per_μm_eV": 3.78, "direct_absorption_at_589_nm_per_μm": 0, "efficiency_of_an_ideal_solar_cell_0.5_μm_thick_by_direct_absorption_percent": 6.1}, "ground_state": {"method": "r²SCAN+U+rVV10", "program": "dft", "energy_above_hull_meV_per_atom": 10, "magnetic_order": "antiferromagnetic"}, "notes_on_the_results": {"notes": ["Every transition is moved up by 0.54 eV, which makes the least direct gap 2.74 eV, as in HSE06. The band gap in HSE06 is 2.57 eV, and without phonons nothing is absorbed between the two.", "The transition across r²SCAN+U+rVV10's least direct gap, at a point near k = (0.35, 0.5, 0.06), is weak: its Kane energy 2|p|²/m is 0.01 eV, as a mean over polarisations (0.03 along a, 0.00 along b and 0.00 along c). No transition at that point up to 3.0 eV higher has a mean Kane energy of 1 eV.", "Some polarisation reaches 1 per μm at 2.74 eV, but from 3.25 to 3.45 eV none does, and only at 3.62 eV do they all. By axis, it is first reached at 2.74 eV along a, 2.81 eV along b and 3.62 eV along c. In between, the strongest absorption falls back to 0.00 per μm, at 3.36 eV.", "Up to 10 eV, the mean ε₂, smoothed by 0.1 eV, has 5 peaks, of which the lowest in energy and the most prominent are 0.86 at 2.9 eV, 1.0 at 3.8 eV, 5.5 at 7.0 eV and 5.5 at 9.2 eV.", "The mean index rises by 0.0940 from 656 to 486 nm, for an Abbe number of 11.7, which doesn't count, since the crystal absorbs at or near those wavelengths.", "Sunlight (AM1.5G) offers 5.4 mA/cm² above the band gap of 2.57 eV, of which a film 500 nm thick on a mirror, with no reflection at its front, absorbs 2.9 by direct transitions. With only the radiative loss of a perfect absorber with that gap, a film's efficiency would be 6.1%.", "A weaker band lies below the main absorption, and the onset at 1 per μm may be either's.", "The remaining notes are on the crystal's structure and ground state.", "The crystal's relaxation moved far from the starting structure."]}, "run_times": {"this_property": ["HSE06 single point with band energies, 2 runs (12 atoms, 30 k-points, bands at 8 k-points, spin-polarised): 63 s to 2.5 min each on 16 vCPUs.", "PBEsol+U single point, 2 runs (12 atoms, 8 k-points, spin-polarised): 12 to 14 s each on 4 vCPUs (Intel Xeon).", "PBEsol+U search for the lowest filling of the orbitals (12 atoms, 8 k-points, spin-polarised, light settings): 44 s on 4 vCPUs (Intel Xeon).", "r²SCAN+U+rVV10 single point with independent-particle optics (12 atoms, 112 k-points, 56-point k-mesh for the optics, 145 bands, k·p interpolation between the k-points, spin-polarised): 85 s on 16 vCPUs (Intel Xeon).", "r²SCAN+U+rVV10 single point with independent-particle optics (12 atoms, 112 k-points, 1 k-point for the optics, 43 empty bands, spin-polarised): 2.3 min on 16 vCPUs (Intel Xeon).", "Together these used 2.0 vCPU-hours."]}}